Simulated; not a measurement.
{"formula": "SrGeS2", "space_group": "Pmc2_1", "property": "spontaneous polarisation and its reversal", "method": {"name": "r²SCAN, by the Berry phase along a path from a relaxed non-polar structure, at 0 K", "program": "The DFT code, with our own scripts for that structure, the path, the branch and the barrier", "known_error": "No measurement tests this route's polarisation, but those of 22 ferroelectric phases were typically 28% from the measured ones in our tests."}, "notes": ["The polarisation by this route is the change from the reference, a non-polar structure halfway to the reversed crystal, on the one branch that the Berry phase follows over 10 points of a path from there to the crystal, which are interpolated and not relaxed. It is the charge that this route carries, and one that moves other atoms, or turns whole molecules, can give another size or the opposite sign.", "The reference was relaxed with its symmetry held, and is given with its own axes, origin and order of sites.", "The reference is the top of the path. Another route could be easier.", "The ideal field comes from the path's steepest slope of the energy against the polarisation, with the whole crystal turning over at once. Real crystals switch at far lower fields, by moving the walls between domains, if they don't break down first.", "Of six far references that were found, DFT was given only the two that a learned potential, PET-OMat, chose after relaxing each itself. No value here is the potential's.", "References were sought only in the crystal's primitive cell. An antipolar order that needs a larger cell wasn't tried, and could lie far lower, even below the crystal.", "The search can miss a real ferroelectric, as in our tests it did NaNO₂, which reverses by turning its groups."], "caution": "Some of these results are doubtful; see the notes after them.", "values": {"spontaneous_polarisation_μC_per_cm2": null, "switching_barrier_upper_bound_meV_per_atom": 87.0, "polar_well_depth_upper_bound_meV_per_atom": 87.0, "ideal_switching_field_upper_bound_MV_per_cm": 20.7, "polarisation_by_this_route_μC_per_cm2": 58.1, "its_components_along_the_axes_μC_per_cm2": {"c": 58.1}, "quanta_between_branches_μC_per_cm2": {"c": 94.7}, "shifts_along_the_polarisation_Å": {"Sr": 0.52, "Ge": 0.34, "S1": 0.18, "S2": -0.18}, "reference_band_gap_eV": 0.88, "reference_energy_above_the_crystal_meV_per_atom": 87.0, "reference_structure": {"space_group": "Pmma", "cell": {"a": 11.527, "b": 3.989, "c": 4.336}, "sites": [["Sr", "2a", 0, 0, 0], ["Ge", "2f", 0.25, 0.5, 0.481], ["S", "2d", 0, 0.5, 0.5], ["S", "2e", 0.25, 0, 0.1333]]}}, "structure": {"cell": {"a": 4.06, "b": 4.169, "c": 11.109}, "sites": [["Sr", "2a", 0, 0.1999, 0], ["Ge", "2b", 0.5, 0.3764, 0.2337], ["S", "2a", 0, 0.2718, 0.7201], ["S", "2b", 0.5, 0.3023, 0.4368]], "relaxed_in": "r²SCAN", "starting_structure": "a calculated one from the Open Quantum Materials Database"}, "ground_state": {"method": "r²SCAN", "program": "dft", "energy_above_hull_meV_per_atom": 68, "magnetic_order": "none"}, "notes_on_the_results": {"notes": ["The polarisation is given as this route's and not as the crystal's, since only long routes were found, and those can differ widely in the charge that they carry.", "The shifts of the crystal's sites run from the reference to the crystal, and are measured from the mean of the S atoms. The largest shift in any direction is 0.98 Å, of Sr.", "The path has a gap at every point that was calculated.", "Another reference, in space group Cmcm, lies 95.1 meV per atom above the crystal. Its unrelaxed path's barrier is 95.1 meV per atom. It gives the same polarisation.", "The search found only far references, which take a large shear, or a shift of over 1.2 Å for some atom or 0.56 Å as a root mean square. A real crystal may well not switch by so long a route.", "The remaining notes are on the crystal's structure and ground state.", "At its size, the gap in r²SCAN is typically 20 to 40% too narrow, by our tests, and can be under half the real one."]}, "run_times": {"this_property": ["The learned potential PET-OMat, screening of polarisation-switching paths (8 atoms, 6 paths): 26 s on 4 vCPUs (AMD EPYC).", "r²SCAN relaxation, 3 runs (8 atoms, 50 k-points): from 10 s (8 steps) to 11 s (7 steps) on 4 vCPUs (AMD EPYC), summing to 31 s.", "r²SCAN relaxation, 2 runs (8 atoms, 196 k-points): 6 s (5 steps) and 16 s (6 steps) on 16 vCPUs.", "r²SCAN single point (8 atoms, 196 k-points): 7 s on 4 vCPUs (AMD EPYC).", "r²SCAN single point with band energies, 6 runs (8 atoms, 50 k-points): from 5 s to 11 s (both of those: bands at 8 k-points) on 4 vCPUs, summing to 51 s.", "r²SCAN single point with Berry-phase polarisation, 12 runs (8 atoms): from 17 s (484 k-points) to 63 s (528 k-points) on 4 vCPUs, summing to 9.0 min.", "r²SCAN single point with Berry-phase polarisation, 8 runs (8 atoms, 484 k-points): 15 to 29 s each on 16 vCPUs (Intel Xeon), summing to 3.0 min.", "Together these used 97 vCPU-minutes."]}}